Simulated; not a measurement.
{"formula": "C16H22N2O20P4Zn3", "space_group": "P-1", "property": "refractive index and optical absorption", "method": {"name": "r²SCAN+rVV10 by independent particles, moved to HSE06's gap, without excitons, local fields, phonons or spin–orbit coupling", "program": "dft", "known_error": "In our tests on 54 crystals with direct gaps over 1.2 eV, it missed the refractive index measured below the gap by 3% on average, while Abbe numbers were about a quarter too high, and absorption near the edge was often only half the measured."}, "notes": ["Local fields would lower the index and the absorption most for light polarised perpendicular to its layers. In our tests on four layered semiconductors, that index less the one within the layers was 0.2 to 0.6 too high, so a large birefringence may be half the real one, and a small one many times too small or of the wrong sign.", "Coordinates of k are in the reciprocal axes of the conventional cell.", "The remaining notes are on the crystal's structure and ground state.", "The gap in r²SCAN+rVV10 is typically 20 to 30% too narrow, by our tests."], "structure": {"cell": {"a": 8.847, "b": 8.827, "c": 9.863, "alpha": 101.36, "beta": 109.01, "gamma": 109.37}, "sites": [["N", "2i", 0.4509, 0.6765, 0.0027], ["H", "2i", 0.0153, 0.6609, 0.072], ["H", "2i", 0.0467, 0.5349, 0.6328], ["H", "2i", 0.0873, 0.8101, 0.8552], ["H", "2i", 0.0993, 0.8531, 0.515], ["H", "2i", 0.1143, 0.2956, 0.223], ["H", "2i", 0.1277, 0.5958, 0.2171], ["H", "2i", 0.2999, 0.5056, 0.0743], ["H", "2i", 0.3378, 0.7582, 0.6779], ["H", "2i", 0.4003, 0.156, 0.0733], ["H", "2i", 0.4402, 0.2829, 0.8947], ["H", "2i", 0.4859, 0.881, 0.3869], ["Zn", "1a", 0, 0, 0], ["Zn", "2i", 0.2589, 0.2418, 0.5279], ["C", "2i", 0.0233, 0.6386, 0.1786], ["C", "2i", 0.0834, 0.8096, 0.3029], ["C", "2i", 0.1482, 0.4975, 0.8465], ["C", "2i", 0.1634, 0.5739, 0.737], ["C", "2i", 0.2974, 0.5539, 0.9811], ["C", "2i", 0.3243, 0.699, 0.7623], ["C", "2i", 0.4264, 0.4865, 0.4235], ["C", "2i", 0.4692, 0.7494, 0.8985], ["P", "2i", 0.086, 0.1053, 0.7357], ["P", "2i", 0.2823, 0.9676, 0.3015], ["O", "2i", 0.0028, 0.0777, 0.3779], ["O", "2i", 0.0131, 0.2348, 0.1217], ["O", "2i", 0.129, 0.7835, 0.4462], ["O", "2i", 0.1501, 0.1172, 0.9012], ["O", "2i", 0.2305, 0.0255, 0.1676], ["O", "2i", 0.2432, 0.2212, 0.7135], ["O", "2i", 0.2696, 0.3954, 0.4017], ["O", "2i", 0.379, 0.1098, 0.4576], ["O", "2i", 0.4041, 0.8765, 0.2862], ["O", "2i", 0.4706, 0.5541, 0.3354]], "relaxed_in": "r²SCAN+rVV10", "starting_structure": "a measured one from the Crystallography Open Database"}, "values": {"refractive_index_at_long_wavelengths": 1.68, "electronic_permittivity": 2.81, "refractive_index_at_589_nm": 1.7, "refractive_index_at_589_nm_by_polarisation": {"at 36° from b": 1.57, "at 39° from c": 1.74, "at 50° from a": 1.79}, "birefringence_at_long_wavelengths": 0.199, "birefringence_at_589_nm": 0.22, "abbe_number": 38, "onset_of_direct_absorption_at_1_per_μm_eV": 4.34, "onset_above_band_gap_eV": 0.03, "onset_of_direct_absorption_at_10_per_μm_eV": 5.03, "direct_absorption_at_589_nm_per_μm": 0, "efficiency_of_an_ideal_solar_cell_0.5_μm_thick_by_direct_absorption_percent": 0.0}, "ground_state": {"method": "r²SCAN+rVV10", "program": "dft", "energy_above_hull_meV_per_atom": 178, "magnetic_order": "none"}, "notes_on_the_results": {"notes": ["Every transition is moved up by 1.13 eV, which makes the least direct gap 4.31 eV, as in HSE06. That is also its band gap.", "The transition across r²SCAN+rVV10's least direct gap, at the zone-boundary point k = (0, 0.5, 0), is forbidden or nearly so: its Kane energy 2|p|²/m is under 0.01 eV. The first transition at that point whose mean Kane energy is 1 eV or more lies 1.76 eV higher.", "Some polarisation reaches 1 per μm at 4.32 eV, and at 5.14 eV all of them do, a spread of 0.82 eV. The first polarisation lies at 48° from b and the last at 42° from c, 71° apart. In between, the strongest absorption falls back to 1.6 per μm, at 4.90 eV.", "Up to 11 eV, the mean ε₂, smoothed by 0.1 eV, has peaks of 0.24 at 4.5 eV, 1.0 at 5.4 eV, 2.0 at 6.4 eV and 1.2 at 7.5 eV.", "The onsets share the error of HSE06's gap. In our tests on crystals other than halides to which it gave 4 to 6 eV, HSE06 missed 14 measured band gaps by 0.4 eV on average, nearly always too narrow, and 28 edges of absorption by as much, either way."]}, "run_times": {"this_property": ["HSE06 single point with band energies (67 atoms, 12 k-points, bands at 6 k-points): 28 s on 32 vCPUs (AMD EPYC).", "r²SCAN+rVV10 single point with independent-particle optics (67 atoms, 36 k-points, 295 bands, k·p interpolation between the k-points): 75 s on 16 vCPUs (AMD EPYC).", "r²SCAN+rVV10 single point with independent-particle optics (67 atoms, 36 k-points, 1 k-point for the optics, 93 empty bands): 39 s on 16 vCPUs (AMD EPYC).", "Together these used 45 vCPU-minutes."]}}